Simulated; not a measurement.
{"series": "Selective deposition: each precursor, with no inhibitor, on two surfaces. The first is Si₀.₅Ge₀.₅(100)-(2×1), with one H on each dimer atom, and the second is amorphous SiO₂ with 4.1 OH per nm²", "what_changes": "the precursor", "about": "These values are gathered from the members' own records, and the series may have further members that aren't given here. A pair of members is compared in the methods that have both. The methods disagree on it if two put it in opposite orders, each by more than any stated margin, and it's otherwise too close to tell if one is within that margin. Signs are counted likewise. A percentage is null where the mean size is within the margin. Agreement between methods doesn't show that they're right.", "quantities": [{"quantity": "log₁₀ of the precursor's uptake on the first surface over that on the second, at 250 °C", "methods_and_checks": ["Plane-wave PAW DFT, on periodic slabs. Learned potentials quenched any glass and proposed the poses and paths, and r²SCAN+rVV10 refined the lowest, so it gives the structures, bond lengths and charges. The other functionals' energies are single points on those structures, with hybrids only where the slab has a gap. A lower pose or path may exist, and only a few sorts of first reaction were searched. Rates are by transition-state theory, with the precursor at 10 Pa, and some vibrations only estimated. They can't exceed the collisions, so methods that reach that limit agree whatever their barriers. The precursor's uptake is how often an empty site gains it for at least a second. Where the bound molecule stays that long, every collision is assumed to count, less any that a calculated saddle before that state turns back. Otherwise it's the collisions times the chance of its likeliest reaction that leaves its central atom there. It has a range where a product can fall back or carry that atom off, or where the whole molecule, if it ignored its neighbours, would fill most sites but leaves within a second, as the further step that uses that state up takes a second or no time. Where r²SCAN+rVV10 has a by-product leave within that second, its calculated exit is the further step, and gives no range. A method that gives a member such a range has no value for it, so the tallies leave it out, and can overstate the agreement. An H that splits off on a metal is assumed not to return. rev-vdW-DF2 and optB88-vdW are close kin, so their agreement shows little. A star marks what is bound to the surface, and ·H a molecule or ligand that has taken up a hydrogen. This method's transition states missed our check against measurements: r²SCAN+rVV10 put 18 of 19, mostly of small molecules on silicon and metals, lower against the gas than experiments do, and was off by 0.38 eV on average (76% of their mean size, or 3.7 decades in a rate at 250 °C), and rev-vdW-DF2 by 0.30 eV (59%). A second check judged r²SCAN+rVV10's mean errors by pass marks that we fixed beforehand. Its measurements are mostly of small molecules, and its desorptions mostly of weakly bound ones, near 200 K. The 55 free-energy barriers to desorption from metals were 22% off, mostly too high, which passes, but is no better than guessing one value for all (rev-vdW-DF2 was 30% off, mostly too low, and misses). Without Au and Ag r²SCAN+rVV10's error is 32%, which would miss. The 31 on bare oxides and graphite were 18% off, which passes (rev-vdW-DF2 was 29% off, and misses). The 20 prefactors of desorption were 1.5 decades off, mostly too high, which only just passes, but is no better than guessing one value for all. The 16 free-energy barriers to a first reaction on metals were 26% off, mostly too low, which misses (rev-vdW-DF2 was 26% off, mostly too low, and misses). The 14 free-energy barriers to a layer's decomposition on metals were 51% off, mostly too high, which misses, and is no better than guessing one value for all (rev-vdW-DF2 was 50% off, and misses). The worst was four times too high, in a perfect layer that left its fragments no free site, and 3 more layers gave no value. The 10 chances that a precursor reacts at a collision were 4.2 decades off, too high in 8, which misses, and is no better than guessing one value for all (rev-vdW-DF2 was 4.0 decades off, too high in 8, and misses). About half of those references are our estimates from the dose that saturates a face, whereas the calculation is for its best site. The 12 chances that H₂ or CH₄ reacts at a collision with a metal were 1.6 decades off, too high in 12, which passes (rev-vdW-DF2 was 1.0 decades off, too high in 10, and passes). The 43 full layers' densities were 27% off, which misses. On metals the outcome was right for 42 of 43 molecules that react on heating, and 18 of 27 that leave whole, which misses. Another 5 of its slowest cases hadn't ended. No rate was checked for a precursor of Mo, Ru or Hf, on a native oxide, or for any precursor on a layer. Such calculations failed our test of whether they predict a measured selectivity. A kinetic rule, which we fixed beforehand, turned their energies into a call of growth on one surface, on the other, or with no selectivity. It was right for 22 of 50 published cases (44%), where always saying “no selectivity” is right for 25. Of the 25 selective cases it got 6 and had 3 backwards, and it called 9 of the other 25 selective. Where all the functionals agreed it was right for 19 of 38. On 24 further cases it got 11, as does that same guess. This tests the slabs, the energies and that rule together, and says nothing of any one energy's accuracy. The simpler comparisons of rates that are given here weren't tested themselves, and neither they nor the methods' agreement should be read as a forecast of whether or where a film grows. Each surface is one small, ideal patch, which is taken to stay as it is. A rate is that of the most reactive site that was found, however scarce, so a face with few such sites can seem as reactive as one with many. Steps, grain boundaries, dirt, later reactions, the precursor's decomposition in the gas and the growth of nuclei are left out, so a ratio of first steps' rates isn't a film's selectivity. Our H-terminated SiGe(100) is taken to keep all its H, but a dimer's loss of H₂ costs only 1.7 eV on average in r²SCAN+rVV10. So a hot face has some bare dimers, whose reactions are left out, and can outweigh those that are given."], "members": [{"member": "AsH₃ [arsine]", "note": "By r²SCAN+rVV10, on H-terminated SiGe the precursor is taken up by reacting (Ge–H* + AsH₃ → Ge–AsH₂* + H₂), at under 10^-10 s⁻¹. On H-terminated SiGe every H is taken to stay, but some may leave as H₂ at this temperature, and the uptake at the freed atoms, which is left out, could be far faster and so overturn any lead of the other face's. On SiO₂ the precursor is taken up by reacting (AsH₃ → AsH₂* + H*, with the H going to the face's O, opening one of the face's Si–O bonds), at under 10^-10 s⁻¹. Its calculated uptake is at least tenfold faster on H-terminated SiGe by all 5 methods. It's under 10^-4 s⁻¹ on both by all 5 methods."}, {"member": "BCl₃ [boron trichloride]", "note": "By r²SCAN+rVV10, on H-terminated SiGe the precursor soon desorbs, and has no reaction, as far as our few DFT runs show, that leaves its central atom there. On H-terminated SiGe every H is taken to stay, but some may leave as H₂ at this temperature, and the uptake at the freed atoms, which is left out, could be far faster and so overturn any lead of the other face's. On H-terminated SiGe the precursor also reacts and leaves again (Ge–H* + BCl₃ → Ge–Cl* + BHCl₂), at about 10^-3 s⁻¹, which doesn't deposit its central atom but changes the face. On H-terminated SiGe the precursor also reacts and leaves again (Si–H* + BCl₃ → Si–Cl* + BHCl₂), at about 10^-4 s⁻¹, which doesn't deposit its central atom but changes the face. On SiO₂ the precursor is taken up by reacting (O–H* + BCl₃ → O–BCl₂* + HCl), at about 10^4 s⁻¹."}, {"member": "B₂H₆ [diborane]", "note": "By r²SCAN+rVV10, on H-terminated SiGe the precursor is taken up by reacting (Ge–H* + B₂H₆ → Ge–B₂H₅* + H₂), at about 10^-8 s⁻¹. On H-terminated SiGe every H is taken to stay, but some may leave as H₂ at this temperature, and the uptake at the freed atoms, which is left out, could be far faster and so overturn any lead of the other face's. On H-terminated SiGe a reaction whose path wasn't found could be faster. On SiO₂ the precursor is taken up by reacting (O–H* + B₂H₆ → O–BH₂* + BH₃* + H₂, with further changes of bonds), at about 10^-5 s⁻¹. Its calculated uptake is at least tenfold faster on SiO₂ by all 5 methods. It's under 10^-4 s⁻¹ on both by all 5 methods. Its reaction on SiO₂ has these doubts. Bonds other than its own changed too, and the energies include that.", "r²SCAN+rVV10": -3.8, "rev-vdW-DF2": -3.4, "optB88-vdW": -4.1, "HSE06-D3(BJ)": -3.0, "ωB97M-V": -4.5}, {"member": "GeCl₄ [germanium tetrachloride]", "note": "By r²SCAN+rVV10, on H-terminated SiGe the precursor is taken up by reacting (GeCl₄ → GeCl₃* + Cl*), at under 10^-10 s⁻¹, or at about 10^-8 s⁻¹ if the product of another path (Ge–H* + GeCl₄ → Ge–Cl* + GeHCl₃), which can fall back or desorb, is used up at once. On H-terminated SiGe every H is taken to stay, but some may leave as H₂ at this temperature, and the uptake at the freed atoms, which is left out, could be far faster and so overturn any lead of the other face's. On H-terminated SiGe a reaction whose path wasn't found could be faster. On SiO₂ the precursor is taken up by reacting (O–H* + GeCl₄ → O–GeCl₃* + HCl), at about 10^-4 s⁻¹. On SiO₂ part of that reaction's way has no calculated top, so the rate may be too high. Its calculated uptake is at least tenfold faster on SiO₂ by all 4 methods. It's under 10^-4 s⁻¹ on both by rev-vdW-DF2 and HSE06-D3(BJ). Its reaction on SiO₂ has these doubts. "}, {"member": "GeH₄ [germane]", "note": "By r²SCAN+rVV10, on H-terminated SiGe the precursor is taken up by reacting (Ge–H* + GeH₄ → Ge–GeH₃* + H₂), at under 10^-10 s⁻¹. On H-terminated SiGe every H is taken to stay, but some may leave as H₂ at this temperature, and the uptake at the freed atoms, which is left out, could be far faster and so overturn any lead of the other face's. On SiO₂ the precursor is taken up by reacting (O–H* + GeH₄ → O–GeH₃* + H₂), at under 10^-10 s⁻¹. Its calculated uptake is at least tenfold faster on SiO₂ by all 5 methods. It's under 10^-4 s⁻¹ on both by all 5 methods.", "r²SCAN+rVV10": -3.3, "rev-vdW-DF2": -1.9, "optB88-vdW": -2.5, "HSE06-D3(BJ)": -1.9, "ωB97M-V": -5.6}, {"member": "Ge₂H₆ [digermane]", "note": "By r²SCAN+rVV10, on H-terminated SiGe the precursor is taken up by reacting (Ge–H* + Ge₂H₆ → Ge–GeH₂(GeH₃)* + H₂), at under 10^-10 s⁻¹. On H-terminated SiGe that reaction may have an easier way than the one that is given, so the rate may be too low. On H-terminated SiGe every H is taken to stay, but some may leave as H₂ at this temperature, and the uptake at the freed atoms, which is left out, could be far faster and so overturn any lead of the other face's. On SiO₂ the precursor is taken up by reacting (O–H* + Ge₂H₆ → O–GeH₂(GeH₃)* + H₂), at under 10^-10 s⁻¹. Its calculated uptake is at least tenfold faster on SiO₂ by all 5 methods. It's under 10^-4 s⁻¹ on both by all 5 methods. Its reaction on H-terminated SiGe has these doubts. Another proposed path, which might be lower, came to nothing in DFT.", "r²SCAN+rVV10": -3.5, "rev-vdW-DF2": -2.2, "optB88-vdW": -3.1, "HSE06-D3(BJ)": -1.4, "ωB97M-V": -3.5}, {"member": "Hf(NEtMe)₄ [tetrakis(ethylmethylamido)hafnium]", "note": "By r²SCAN+rVV10, on H-terminated SiGe the precursor is taken up by reacting (Ge–H* + Hf(NEtMe)₄ → Ge–Hf(NEtMe)₃* + HNEtMe), at about 10^2 s⁻¹. On H-terminated SiGe every H is taken to stay, but some may leave as H₂ at this temperature, and the uptake at the freed atoms, which is left out, could be far faster and so overturn any lead of the other face's. On SiO₂ the precursor is taken up by reacting (O–H* + Hf(NEtMe)₄ → O–Hf(NEtMe)₃* + HNEtMe, with further changes of bonds), at about 10^4 s⁻¹. On SiO₂ DFT didn't search for a barrier on the way to that path's start, so the rate may be too high. Its calculated uptake is at least tenfold faster on SiO₂ by r²SCAN+rVV10, rev-vdW-DF2 and ωB97M-V, but within tenfold on the two by optB88-vdW and HSE06-D3(BJ). It's over 1 s⁻¹ on both by all 5 methods. Its binding on H-terminated SiGe has these doubts. The bound molecule comes within 2.4 Å of its periodic image, so its energy includes that contact. Its reaction on H-terminated SiGe has these doubts. On its path the molecule comes near its periodic image, so the values include that contact. Its reaction on SiO₂ has these doubts. Bonds other than its own changed too, and the energies include that.", "r²SCAN+rVV10": -2.4, "rev-vdW-DF2": -2.5, "optB88-vdW": -0.2, "HSE06-D3(BJ)": -0.8, "ωB97M-V": -3.1}, {"member": "HfCl₄ [hafnium tetrachloride]", "note": "By r²SCAN+rVV10, on H-terminated SiGe the precursor is taken up by reacting (Ge–H* + HfCl₄ → Ge–HfCl₃* + HCl), at about 10^-9 s⁻¹, or at about 10^-7 s⁻¹ if the product of another path (Si–H* + HfCl₄ → Si–Cl* + HfHCl₃), which can fall back or desorb, is used up at once. On H-terminated SiGe every H is taken to stay, but some may leave as H₂ at this temperature, and the uptake at the freed atoms, which is left out, could be far faster and so overturn any lead of the other face's. On SiO₂ the precursor is taken up by reacting (O–H* + HfCl₄ → O–HfCl₃* + HCl), at about 10^4 s⁻¹. Its calculated uptake is at least tenfold faster on SiO₂ by all 5 methods."}, {"member": "HfCp(NMe₂)₃ [(cyclopentadienyl)tris(dimethylamido)hafnium]", "note": "By r²SCAN+rVV10, on H-terminated SiGe the precursor is taken up by reacting (Ge–H* + HfCp(NMe₂)₃ → Ge–Hf(C₅H₅)(NMe₂)₂* + HNMe₂), at about 10^1 s⁻¹. On H-terminated SiGe every H is taken to stay, but some may leave as H₂ at this temperature, and the uptake at the freed atoms, which is left out, could be far faster and so overturn any lead of the other face's. On SiO₂ the precursor is taken up by reacting (O–H* + HfCp(NMe₂)₃ → O–Hf(C₅H₅)(NMe₂)₂* + HNMe₂), at about 10^4 s⁻¹. Its calculated uptake is at least tenfold faster on SiO₂ by all 5 methods. It's over 1 s⁻¹ on both by r²SCAN+rVV10, rev-vdW-DF2, optB88-vdW and HSE06-D3(BJ). Its binding on SiO₂ has these doubts. One of its paths starts from a minimum at about -1.8 eV in r²SCAN+rVV10, which lies below the bound molecule but wasn't counted as whole. A molecule that settles there is held more firmly, and may face higher barriers, than is given.", "r²SCAN+rVV10": -3.5, "rev-vdW-DF2": -3.7, "optB88-vdW": -1.7, "HSE06-D3(BJ)": -2.3, "ωB97M-V": -4.2}, {"member": "Mo(CO)₆ [hexacarbonylmolybdenum]", "note": "By r²SCAN+rVV10, on H-terminated SiGe the precursor is taken up by reacting (Mo(CO)₆ → Mo(CO)₅* + CO), at about 10^-9 s⁻¹. On H-terminated SiGe every H is taken to stay, but some may leave as H₂ at this temperature, and the uptake at the freed atoms, which is left out, could be far faster and so overturn any lead of the other face's. On SiO₂ the precursor is taken up by reacting (Mo(CO)₆ → Mo(CO)₅* + CO), at about 10^-5 s⁻¹. Its calculated uptake is at least tenfold faster on SiO₂ by all 5 methods. It's under 10^-4 s⁻¹ on both by r²SCAN+rVV10 and rev-vdW-DF2.", "r²SCAN+rVV10": -4.2, "rev-vdW-DF2": -3.2, "optB88-vdW": -4.7, "HSE06-D3(BJ)": -3.6, "ωB97M-V": -4.6}, {"member": "MoCl₅ [molybdenum pentachloride]", "note": "By r²SCAN+rVV10, on H-terminated SiGe the precursor is taken up by reacting (Ge–H* + MoCl₅ → Ge–MoCl₄* + HCl), at about 10^2 s⁻¹. On H-terminated SiGe every H is taken to stay, but some may leave as H₂ at this temperature, and the uptake at the freed atoms, which is left out, could be far faster and so overturn any lead of the other face's. On H-terminated SiGe the precursor also reacts and leaves again (Si–H* + MoCl₅ → Si–Cl* + MoHCl₄), at about 10^1 s⁻¹, which doesn't deposit its central atom but changes the face. On H-terminated SiGe the precursor also reacts and leaves again (Ge–H* + MoCl₅ → Ge–Cl* + MoHCl₄), at about 10^1 s⁻¹, which doesn't deposit its central atom but changes the face. On SiO₂ the precursor is taken up by reacting (O–H* + MoCl₅ → O–MoCl₄* + HCl), at about 10^3 s⁻¹. Its calculated uptake is at least tenfold faster on SiO₂ by r²SCAN+rVV10 and optB88-vdW, but within tenfold on the two by rev-vdW-DF2 and HSE06-D3(BJ). It's over 1 s⁻¹ on both by all 4 methods. Its binding on H-terminated SiGe has these doubts. D3's coefficients for Mo switch near these structures, by a step of about 0.10 eV for each such atom, so HSE06-D3(BJ)'s values are less sure. Its reaction on SiO₂ has these doubts. Another proposed path, which might be lower, came to nothing in DFT.", "r²SCAN+rVV10": -1.1, "rev-vdW-DF2": -0.3, "optB88-vdW": -1.1, "HSE06-D3(BJ)": 0.3}, {"member": "MoOCl₄ [tetrachlorooxomolybdenum]", "note": "By r²SCAN+rVV10, on H-terminated SiGe the precursor is taken up by reacting (MoOCl₄ → MoCl₄* + O*), at about 10^0 s⁻¹. On H-terminated SiGe part of that reaction's way has no calculated top, so the rate may be too high. On H-terminated SiGe every H is taken to stay, but some may leave as H₂ at this temperature, and the uptake at the freed atoms, which is left out, could be far faster and so overturn any lead of the other face's. On H-terminated SiGe the precursor also reacts and leaves again (Si–H* + MoOCl₄ → Si–Cl* + MoHOCl₃), at about 10^-1 s⁻¹, which doesn't deposit its central atom but changes the face. On H-terminated SiGe the precursor also reacts and leaves again (Ge–H* + MoOCl₄ → Ge–Cl* + MoHOCl₃), at about 10^-1 s⁻¹, which doesn't deposit its central atom but changes the face. On SiO₂ the precursor is taken up by reacting (O–H* + MoOCl₄ → O–MoOCl₃* + HCl), at about 10^1 s⁻¹. On SiO₂ that reaction may have an easier way than the one that is given, so the rate may be too low. Its calculated uptake is at least tenfold faster on SiO₂ by r²SCAN+rVV10, but within tenfold on the two by rev-vdW-DF2, optB88-vdW and HSE06-D3(BJ). It's over 1 s⁻¹ on both by optB88-vdW and HSE06-D3(BJ). Its binding on H-terminated SiGe has these doubts. In r²SCAN+rVV10 both the bound molecule and the face have gained spin, so an electron has probably moved between them, and the binding includes that. D3's coefficients for Mo switch near these structures, by a step of about 0.09 eV for each such atom, so HSE06-D3(BJ)'s values are less sure. Its reaction on H-terminated SiGe has these doubts. A stretch of its way has no located saddle, and a higher one may lie there. In its product's settled form a further bond (Mo–O) is 44% longer than in the gas, and so has all but parted. Its reaction energy is that of a lower form of the product, to which no way was calculated. Its reaction on SiO₂ has these doubts. Its top is that of an earlier step, on the one way that DFT traced back from its path's start, and another way might be lower.", "r²SCAN+rVV10": -1.7, "rev-vdW-DF2": -0.7, "optB88-vdW": -0.6, "HSE06-D3(BJ)": 0.0}, {"member": "PCl₃ [phosphorus trichloride]", "note": "By r²SCAN+rVV10, on H-terminated SiGe the precursor is taken up by reacting (PCl₃ → PCl₂* + Cl*, opening one of the face's Si–Ge bonds), at under 10^-10 s⁻¹, or at about 10^-9 s⁻¹ if the product of another path (Ge–H* + PCl₃ → Ge–Cl* + PHCl₂), which can fall back or desorb, is used up at once. On H-terminated SiGe that reaction may have an easier way than the one that is given, so the rate may be too low. On H-terminated SiGe every H is taken to stay, but some may leave as H₂ at this temperature, and the uptake at the freed atoms, which is left out, could be far faster and so overturn any lead of the other face's. On SiO₂ the precursor is taken up by reacting (O–H* + PCl₃ → O–PCl₂* + HCl), at about 10^-8 s⁻¹. Its calculated uptake is left undecided between the two by r²SCAN+rVV10, rev-vdW-DF2 and optB88-vdW, but within tenfold on the two by HSE06-D3(BJ). It's under 10^-4 s⁻¹ on both by all 4 methods. Its reaction on H-terminated SiGe has these doubts. Another proposed path, which might be lower, came to nothing in DFT. Its reaction energy is that of a lower form of the product, to which no way was calculated."}, {"member": "PH₂(tBu) [(tert-butyl)phosphine]", "note": "By r²SCAN+rVV10, on H-terminated SiGe the precursor is taken up by reacting (PH₂(tBu) → PH(tBu)* + H*), at about 10^-10 s⁻¹, or at about 10^-5 s⁻¹ if that product, which can fall back, is used up at once. On H-terminated SiGe every H is taken to stay, but some may leave as H₂ at this temperature, and the uptake at the freed atoms, which is left out, could be far faster and so overturn any lead of the other face's. On SiO₂ the precursor is taken up by reacting (PH₂(tBu) → C₄H₁₀P* + H*, by P–H scission, with the H going to the face's O, opening one of the face's Si–O bonds), at under 10^-10 s⁻¹. On SiO₂ that reaction may have an easier way than the one that is given, so the rate may be too low. On SiO₂ a reaction whose path wasn't found could be faster. Its calculated uptake is at least tenfold faster on H-terminated SiGe by all 5 methods. It's under 10^-4 s⁻¹ on both by all 5 methods. Its reaction on SiO₂ has these doubts. Another proposed path, which might be lower, came to nothing in DFT. A path with a saddle 0.29 eV lower was passed over, for its poorer product or its other stages."}, {"member": "PH₃ [phosphine]", "note": "By r²SCAN+rVV10, on H-terminated SiGe the precursor is taken up by reacting (PH₃ → PH₂* + H*, opening one of the face's Si–Ge bonds), at under 10^-10 s⁻¹. On H-terminated SiGe every H is taken to stay, but some may leave as H₂ at this temperature, and the uptake at the freed atoms, which is left out, could be far faster and so overturn any lead of the other face's. On SiO₂ the precursor is taken up by reacting (PH₃ → PH₂* + H*, with the H going to the face's O, opening one of the face's Si–O bonds), at under 10^-10 s⁻¹. Its calculated uptake is at least tenfold faster on H-terminated SiGe by all 5 methods. It's under 10^-4 s⁻¹ on both by all 5 methods.", "ωB97M-V": 4.8}, {"member": "Ru(tmm)(CO)₃ [tricarbonyl(trimethylenemethane)ruthenium]", "note": "By r²SCAN+rVV10, on H-terminated SiGe the precursor is taken up by reacting (Ge–H* + Ru(tmm)(CO)₃ → Ge–Ru(CO)₃(tmm·H)*), at under 10^-10 s⁻¹. On H-terminated SiGe the top is approximate, so the rate is rough. On H-terminated SiGe part of that reaction's way has no calculated top, so the rate may be too high. On H-terminated SiGe every H is taken to stay, but some may leave as H₂ at this temperature, and the uptake at the freed atoms, which is left out, could be far faster and so overturn any lead of the other face's. On SiO₂ the precursor is taken up by reacting (O–H* + Ru(tmm)(CO)₃ → O–Ru(CO)₃(tmm·H)*), at about 10^-4 s⁻¹. Its calculated uptake is at least tenfold faster on SiO₂ by all 4 methods. Its reaction on H-terminated SiGe has these doubts. Its saddle is DFT's version of a proposed path's top, and wasn't joined to the reactants and the product, so a higher one may lie on the way. Its reaction energy is that of a lower form of the product, to which no way was calculated. Its reaction on SiO₂ has these doubts. Its reaction energy is that of a lower form of the product, to which no way was calculated.", "r²SCAN+rVV10": -6.9}, {"member": "RuCp₂ [bis(cyclopentadienyl)ruthenium]", "note": "By r²SCAN+rVV10, on H-terminated SiGe the precursor is taken up by reacting (Si–H* + RuCp₂ → Si–Ru(C₅H₅)* + CpH, with further changes of bonds), at under 10^-10 s⁻¹. On H-terminated SiGe every H is taken to stay, but some may leave as H₂ at this temperature, and the uptake at the freed atoms, which is left out, could be far faster and so overturn any lead of the other face's. On SiO₂ the precursor is taken up by reacting (O–H* + RuCp₂ → O–Ru(C₅H₅)* + CpH), at under 10^-10 s⁻¹. Its calculated uptake is within tenfold on the two by r²SCAN+rVV10, rev-vdW-DF2 and HSE06-D3(BJ), but at least tenfold faster on SiO₂ by optB88-vdW. It's under 10^-4 s⁻¹ on both by all 4 methods. Its reaction on H-terminated SiGe has these doubts. Bonds other than its own changed too, and the energies include that.", "r²SCAN+rVV10": -0.9, "rev-vdW-DF2": -0.6, "optB88-vdW": -2.1, "HSE06-D3(BJ)": -0.1}, {"member": "RuO₄ [ruthenium tetroxide]", "note": "By r²SCAN+rVV10, on H-terminated SiGe the precursor is taken up by reacting (Si–H* + RuO₄ → Si–(RuO₄·H)*), at about 10^4 s⁻¹. On SiO₂ the precursor is taken up by reacting (O–H* + RuO₄ → O–RuO₃(OH)*), at under 10^-10 s⁻¹, or at about 10^-6 s⁻¹ if that product, which can fall back, is used up at once. Its calculated uptake is at least tenfold faster on H-terminated SiGe by all 4 methods. Its binding on H-terminated SiGe has these doubts. The search for poses also met a reacted state (RuO₄ → RuO₂* + O* + O*) at about -4.4 eV in r²SCAN+rVV10, below the bound molecule and every product on the surface that is given. No path to it is given, so the molecule may be held more firmly than these values and rates suggest."}, {"member": "SiCl₄ [silicon tetrachloride]", "note": "By r²SCAN+rVV10, on H-terminated SiGe the precursor is taken up by reacting (Ge–H* + SiCl₄ → Ge–SiCl₃* + HCl), at under 10^-10 s⁻¹. On H-terminated SiGe every H is taken to stay, but some may leave as H₂ at this temperature, and the uptake at the freed atoms, which is left out, could be far faster and so overturn any lead of the other face's. On SiO₂ the precursor is taken up by reacting (O–H* + SiCl₄ → O–SiCl₃* + HCl), at very roughly 10^-5 s⁻¹. On SiO₂ the top is approximate, so the rate is rough. Its calculated uptake is at least tenfold faster on SiO₂ by all 4 methods. It's under 10^-4 s⁻¹ on both by all 4 methods. Its reaction on SiO₂ has these doubts. Its top is a saddle that a separate search of ours found, and wasn't converged again here."}, {"member": "SiHCl₃ [trichlorosilane]", "note": "By r²SCAN+rVV10, on H-terminated SiGe the precursor is taken up by reacting (Ge–H* + SiHCl₃ → Ge–SiHCl₂* + HCl), at under 10^-10 s⁻¹. On H-terminated SiGe part of that reaction's way has no calculated top, so the rate may be too high. On H-terminated SiGe every H is taken to stay, but some may leave as H₂ at this temperature, and the uptake at the freed atoms, which is left out, could be far faster and so overturn any lead of the other face's. On SiO₂ the precursor is taken up by reacting (O–H* + SiHCl₃ → O–SiHCl₂* + HCl), at about 10^-4 s⁻¹. On SiO₂ that reaction may have an easier way than the one that is given, so the rate may be too low. Its calculated uptake is at least tenfold faster on SiO₂ by all 5 methods. It's under 10^-4 s⁻¹ on both by rev-vdW-DF2. Its reaction on H-terminated SiGe has these doubts. Its path passes through a neutral SiH₂Cl₂ with no bond to the face, and then climbs 1.54 eV. That molecule may desorb first, so this rate is an upper limit. Its reaction on SiO₂ has these doubts. Its top is that of an earlier step, on the one way that DFT traced back from its path's start, and another way might be lower."}, {"member": "SiH₃Cl [chlorosilane]", "note": "By r²SCAN+rVV10, on H-terminated SiGe the precursor is taken up by reacting (Ge–H* + SiH₃Cl → Ge–SiH₃* + HCl), at under 10^-10 s⁻¹. On H-terminated SiGe every H is taken to stay, but some may leave as H₂ at this temperature, and the uptake at the freed atoms, which is left out, could be far faster and so overturn any lead of the other face's. On SiO₂ the precursor is taken up by reacting (O–H* + SiH₃Cl → O–SiH₃* + HCl), at about 10^-4 s⁻¹. Its calculated uptake is at least tenfold faster on SiO₂ by all 5 methods. It's under 10^-4 s⁻¹ on both by all 5 methods.", "r²SCAN+rVV10": -8.0, "rev-vdW-DF2": -5.7, "optB88-vdW": -5.9, "HSE06-D3(BJ)": -6.7}, {"member": "SiH₃Me [methylsilane]", "note": "By r²SCAN+rVV10, on H-terminated SiGe the precursor is taken up by reacting (SiH₃Me → SiH₂Me* + H*, opening one of the face's Si–Ge bonds), at under 10^-10 s⁻¹. On H-terminated SiGe every H is taken to stay, but some may leave as H₂ at this temperature, and the uptake at the freed atoms, which is left out, could be far faster and so overturn any lead of the other face's. On SiO₂ the precursor is taken up by reacting (O–H* + SiH₃Me → O–SiH₂Me* + H₂), at about 10^-9 s⁻¹. Its calculated uptake is at least tenfold faster on SiO₂ by all 5 methods. It's under 10^-4 s⁻¹ on both by all 5 methods.", "r²SCAN+rVV10": -6.2, "rev-vdW-DF2": -4.3, "optB88-vdW": -4.7, "HSE06-D3(BJ)": -5.0, "ωB97M-V": -4.2}, {"member": "SiH₄ [silane]", "note": "By r²SCAN+rVV10, on H-terminated SiGe the precursor is taken up by reacting (Ge–H* + SiH₄ → Ge–SiH₃* + H₂), at under 10^-10 s⁻¹. On H-terminated SiGe every H is taken to stay, but some may leave as H₂ at this temperature, and the uptake at the freed atoms, which is left out, could be far faster and so overturn any lead of the other face's. On SiO₂ the precursor is taken up by reacting (O–H* + SiH₄ → O–SiH₃* + H₂), at about 10^-10 s⁻¹. Its calculated uptake is at least tenfold faster on SiO₂ by all 5 methods. It's under 10^-4 s⁻¹ on both by all 5 methods.", "r²SCAN+rVV10": -6.4, "rev-vdW-DF2": -4.0, "optB88-vdW": -4.4, "HSE06-D3(BJ)": -4.5, "ωB97M-V": -4.2}, {"member": "Si₂H₆ [disilane]", "note": "By r²SCAN+rVV10, on H-terminated SiGe the precursor is taken up by reacting (Si₂H₆ → SiH₂(SiH₃)* + H*, opening one of the face's Si–Ge bonds), at under 10^-10 s⁻¹. On H-terminated SiGe every H is taken to stay, but some may leave as H₂ at this temperature, and the uptake at the freed atoms, which is left out, could be far faster and so overturn any lead of the other face's. On SiO₂ the precursor is taken up by reacting (O–H* + Si₂H₆ → O–SiH₂(SiH₃)* + H₂), at about 10^-10 s⁻¹. Its calculated uptake is at least tenfold faster on SiO₂ by all 5 methods. It's under 10^-4 s⁻¹ on both by all 5 methods.", "r²SCAN+rVV10": -5.6, "rev-vdW-DF2": -3.7, "optB88-vdW": -4.5, "HSE06-D3(BJ)": -3.8, "ωB97M-V": -3.7}, {"member": "Si₃H₈ [trisilane]", "note": "By r²SCAN+rVV10, on H-terminated SiGe the precursor is taken up by reacting (Ge–H* + Si₃H₈ → Ge–SiH(SiH₃)₂* + H₂), at under 10^-10 s⁻¹. On H-terminated SiGe every H is taken to stay, but some may leave as H₂ at this temperature, and the uptake at the freed atoms, which is left out, could be far faster and so overturn any lead of the other face's. On SiO₂ the precursor is taken up by reacting (O–H* + Si₃H₈ → O–SiH(SiH₃)₂* + H₂), at about 10^-10 s⁻¹. Its calculated uptake is at least tenfold faster on SiO₂ by all 5 methods. It's under 10^-4 s⁻¹ on both by all 5 methods.", "r²SCAN+rVV10": -5.0, "rev-vdW-DF2": -2.7, "optB88-vdW": -3.5, "HSE06-D3(BJ)": -2.9, "ωB97M-V": -3.7}], "agreement": {"margin": 1.0, "all methods": {"on_each_member's_sign": {"agree": 10, "disagree": 0, "too_close_to_tell": 4}, "on_each_pair's_order": {"agree": 39, "disagree": 8, "too_close_to_tell": 44}}, "rev-vdW-DF2 against r²SCAN+rVV10": {"on_each_member's_sign": {"agree": 11, "disagree": 0, "too_close_to_tell": 3}, "on_each_pair's_order": {"agree": 55, "disagree": 0, "too_close_to_tell": 36}, "mean_difference": 1.19, "mean_absolute_difference_as_percent_of_the_mean_size": 31.1, "mean_absolute_difference_in_changes_between_members_as_percent_of_their_mean_size": 42.6}, "optB88-vdW against r²SCAN+rVV10": {"on_each_member's_sign": {"agree": 11, "disagree": 0, "too_close_to_tell": 3}, "on_each_pair's_order": {"agree": 55, "disagree": 1, "too_close_to_tell": 35}, "mean_difference": 0.893, "mean_absolute_difference_as_percent_of_the_mean_size": 29.7, "mean_absolute_difference_in_changes_between_members_as_percent_of_their_mean_size": 50.7}, "HSE06-D3(BJ) against r²SCAN+rVV10": {"on_each_member's_sign": {"agree": 10, "disagree": 0, "too_close_to_tell": 4}, "on_each_pair's_order": {"agree": 63, "disagree": 0, "too_close_to_tell": 28}, "mean_difference": 1.42, "mean_absolute_difference_as_percent_of_the_mean_size": 35.8, "mean_absolute_difference_in_changes_between_members_as_percent_of_their_mean_size": 22.9}, "ωB97M-V against r²SCAN+rVV10": {"on_each_member's_sign": {"agree": 10, "disagree": 0}, "on_each_pair's_order": {"agree": 5, "disagree": 4, "too_close_to_tell": 36}, "mean_difference": 0.26, "mean_absolute_difference_as_percent_of_the_mean_size": 27.8, "mean_absolute_difference_in_changes_between_members_as_percent_of_their_mean_size": 109.9}}}, {"quantity": "the precursor's binding energy on the first clean surface less that on the second, in eV, which is negative where the first binds it more strongly", "methods_and_checks": ["Plane-wave PAW DFT, on periodic slabs. Learned potentials quenched any glass and proposed the poses and paths, and r²SCAN+rVV10 refined the lowest, so it gives the structures, bond lengths and charges. The other functionals' energies are single points on those structures, with hybrids only where the slab has a gap. A lower pose or path may exist, and only a few sorts of first reaction were searched. This method's transition states missed our check against measurements: r²SCAN+rVV10 put 18 of 19, mostly of small molecules on silicon and metals, lower against the gas than experiments do, and was off by 0.38 eV on average (76% of their mean size, or 3.7 decades in a rate at 250 °C), and rev-vdW-DF2 by 0.30 eV (59%). A second check judged r²SCAN+rVV10's mean errors by pass marks that we fixed beforehand. Its measurements are mostly of small molecules, and its desorptions mostly of weakly bound ones, near 200 K. The 55 free-energy barriers to desorption from metals were 22% off, mostly too high, which passes, but is no better than guessing one value for all (rev-vdW-DF2 was 30% off, mostly too low, and misses). Without Au and Ag r²SCAN+rVV10's error is 32%, which would miss. The 31 on bare oxides and graphite were 18% off, which passes (rev-vdW-DF2 was 29% off, and misses). The 20 prefactors of desorption were 1.5 decades off, mostly too high, which only just passes, but is no better than guessing one value for all. The 16 free-energy barriers to a first reaction on metals were 26% off, mostly too low, which misses (rev-vdW-DF2 was 26% off, mostly too low, and misses). The 14 free-energy barriers to a layer's decomposition on metals were 51% off, mostly too high, which misses, and is no better than guessing one value for all (rev-vdW-DF2 was 50% off, and misses). The worst was four times too high, in a perfect layer that left its fragments no free site, and 3 more layers gave no value. The 10 chances that a precursor reacts at a collision were 4.2 decades off, too high in 8, which misses, and is no better than guessing one value for all (rev-vdW-DF2 was 4.0 decades off, too high in 8, and misses). About half of those references are our estimates from the dose that saturates a face, whereas the calculation is for its best site. The 12 chances that H₂ or CH₄ reacts at a collision with a metal were 1.6 decades off, too high in 12, which passes (rev-vdW-DF2 was 1.0 decades off, too high in 10, and passes). The 43 full layers' densities were 27% off, which misses. On metals the outcome was right for 42 of 43 molecules that react on heating, and 18 of 27 that leave whole, which misses. Another 5 of its slowest cases hadn't ended. No rate was checked for a precursor of Mo, Ru or Hf, on a native oxide, or for any precursor on a layer. These are calculated steps on ideal slabs, and no forecast of whether or where a film grows, even where the methods agree. A rule that we built on such steps called 22 of 50 published cases of selective deposition rightly (44%), where always saying “no selectivity” gets 25. Our H-terminated SiGe(100) is taken to keep all its H, but a dimer's loss of H₂ costs only 1.7 eV on average in r²SCAN+rVV10. So a hot face has some bare dimers, whose reactions are left out, and can outweigh those that are given."], "members": [{"member": "AsH₃ [arsine]", "r²SCAN+rVV10": 0.2, "rev-vdW-DF2": 0.19, "optB88-vdW": 0.22, "HSE06-D3(BJ)": 0.17, "ωB97M-V": 0.12}, {"member": "BCl₃ [boron trichloride]", "r²SCAN+rVV10": 0.55, "rev-vdW-DF2": 0.44, "optB88-vdW": 0.4, "HSE06-D3(BJ)": 0.48, "ωB97M-V": 0.44}, {"member": "B₂H₆ [diborane]", "r²SCAN+rVV10": 0.19, "rev-vdW-DF2": 0.18, "optB88-vdW": 0.24, "HSE06-D3(BJ)": 0.17, "ωB97M-V": 0.14}, {"member": "GeCl₄ [germanium tetrachloride]", "r²SCAN+rVV10": 0.26, "rev-vdW-DF2": 0.24, "optB88-vdW": 0.35, "HSE06-D3(BJ)": 0.26, "ωB97M-V": 0.18}, {"member": "GeH₄ [germane]", "r²SCAN+rVV10": 0.11, "rev-vdW-DF2": 0.09, "optB88-vdW": 0.15, "HSE06-D3(BJ)": 0.09, "ωB97M-V": 0.08}, {"member": "Ge₂H₆ [digermane]", "r²SCAN+rVV10": 0.16, "rev-vdW-DF2": 0.18, "optB88-vdW": 0.27, "HSE06-D3(BJ)": 0.15, "ωB97M-V": 0.08}, {"member": "Hf(NEtMe)₄ [tetrakis(ethylmethylamido)hafnium]", "note": "Its binding on H-terminated SiGe has these doubts. The bound molecule comes within 2.4 Å of its periodic image, so its energy includes that contact.", "r²SCAN+rVV10": 0.86, "rev-vdW-DF2": 0.74, "optB88-vdW": 0.86, "HSE06-D3(BJ)": 0.69, "ωB97M-V": 0.77}, {"member": "HfCl₄ [hafnium tetrachloride]", "r²SCAN+rVV10": 0.82, "rev-vdW-DF2": 0.59, "optB88-vdW": 0.67, "HSE06-D3(BJ)": 0.62, "ωB97M-V": 0.81}, {"member": "HfCp(NMe₂)₃ [(cyclopentadienyl)tris(dimethylamido)hafnium]", "note": "Its binding on SiO₂ has these doubts. One of its paths starts from a minimum at about -1.8 eV in r²SCAN+rVV10, which lies below the bound molecule but wasn't counted as whole. A molecule that settles there is held more firmly, and may face higher barriers, than is given.", "r²SCAN+rVV10": 0.62, "rev-vdW-DF2": 0.53, "optB88-vdW": 0.65, "HSE06-D3(BJ)": 0.55, "ωB97M-V": 0.51}, {"member": "Mo(CO)₆ [hexacarbonylmolybdenum]", "r²SCAN+rVV10": 0.33, "rev-vdW-DF2": 0.28, "optB88-vdW": 0.41, "HSE06-D3(BJ)": 0.31, "ωB97M-V": 0.26}, {"member": "MoCl₅ [molybdenum pentachloride]", "note": "Its binding on H-terminated SiGe has these doubts. D3's coefficients for Mo switch near these structures, by a step of about 0.10 eV for each such atom, so HSE06-D3(BJ)'s values are less sure.", "r²SCAN+rVV10": 0.24, "rev-vdW-DF2": 0.11, "optB88-vdW": 0.19, "HSE06-D3(BJ)": 0.08}, {"member": "MoOCl₄ [tetrachlorooxomolybdenum]", "note": "Its binding on H-terminated SiGe has these doubts. In r²SCAN+rVV10 both the bound molecule and the face have gained spin, so an electron has probably moved between them, and the binding includes that. D3's coefficients for Mo switch near these structures, by a step of about 0.09 eV for each such atom, so HSE06-D3(BJ)'s values are less sure.", "r²SCAN+rVV10": 0.08, "rev-vdW-DF2": -0.07, "optB88-vdW": -0.09, "HSE06-D3(BJ)": -0.04}, {"member": "PCl₃ [phosphorus trichloride]", "r²SCAN+rVV10": 0.29, "rev-vdW-DF2": 0.25, "optB88-vdW": 0.38, "HSE06-D3(BJ)": 0.26, "ωB97M-V": 0.27}, {"member": "PH₂(tBu) [(tert-butyl)phosphine]", "r²SCAN+rVV10": 0.5, "rev-vdW-DF2": 0.47, "optB88-vdW": 0.57, "HSE06-D3(BJ)": 0.49, "ωB97M-V": 0.38}, {"member": "PH₃ [phosphine]", "r²SCAN+rVV10": 0.25, "rev-vdW-DF2": 0.25, "optB88-vdW": 0.28, "HSE06-D3(BJ)": 0.22, "ωB97M-V": 0.16}, {"member": "Ru(tmm)(CO)₃ [tricarbonyl(trimethylenemethane)ruthenium]", "r²SCAN+rVV10": 0.43, "rev-vdW-DF2": 0.34, "optB88-vdW": 0.51, "HSE06-D3(BJ)": 0.39, "ωB97M-V": 0.37}, {"member": "RuCp₂ [bis(cyclopentadienyl)ruthenium]", "r²SCAN+rVV10": 0.46, "rev-vdW-DF2": 0.4, "optB88-vdW": 0.46, "HSE06-D3(BJ)": 0.36, "ωB97M-V": 0.38}, {"member": "RuO₄ [ruthenium tetroxide]", "note": "Its binding on H-terminated SiGe has these doubts. The search for poses also met a reacted state (RuO₄ → RuO₂* + O* + O*) at about -4.4 eV in r²SCAN+rVV10, below the bound molecule and every product on the surface that is given. No path to it is given, so the molecule may be held more firmly than these values and rates suggest.", "r²SCAN+rVV10": 0.1, "rev-vdW-DF2": -0.01, "optB88-vdW": 0.07, "HSE06-D3(BJ)": 0.14}, {"member": "SiCl₄ [silicon tetrachloride]", "r²SCAN+rVV10": 0.27, "rev-vdW-DF2": 0.25, "optB88-vdW": 0.35, "HSE06-D3(BJ)": 0.27, "ωB97M-V": 0.19}, {"member": "SiHCl₃ [trichlorosilane]", "r²SCAN+rVV10": 0.31, "rev-vdW-DF2": 0.27, "optB88-vdW": 0.4, "HSE06-D3(BJ)": 0.3, "ωB97M-V": 0.28}, {"member": "SiH₃Cl [chlorosilane]", "r²SCAN+rVV10": 0.28, "rev-vdW-DF2": 0.25, "optB88-vdW": 0.33, "HSE06-D3(BJ)": 0.24, "ωB97M-V": 0.24}, {"member": "SiH₃Me [methylsilane]", "r²SCAN+rVV10": 0.23, "rev-vdW-DF2": 0.22, "optB88-vdW": 0.31, "HSE06-D3(BJ)": 0.22, "ωB97M-V": 0.19}, {"member": "SiH₄ [silane]", "r²SCAN+rVV10": 0.12, "rev-vdW-DF2": 0.11, "optB88-vdW": 0.17, "HSE06-D3(BJ)": 0.1, "ωB97M-V": 0.09}, {"member": "Si₂H₆ [disilane]", "r²SCAN+rVV10": 0.15, "rev-vdW-DF2": 0.16, "optB88-vdW": 0.25, "HSE06-D3(BJ)": 0.11, "ωB97M-V": 0.06}, {"member": "Si₃H₈ [trisilane]", "r²SCAN+rVV10": 0.2, "rev-vdW-DF2": 0.19, "optB88-vdW": 0.31, "HSE06-D3(BJ)": 0.16, "ωB97M-V": 0.11}], "agreement": {"margin": 0.05, "all methods": {"on_each_member's_sign": {"agree": 23, "disagree": 1, "too_close_to_tell": 1}, "on_each_pair's_order": {"agree": 200, "disagree": 6, "too_close_to_tell": 94}}, "rev-vdW-DF2 against r²SCAN+rVV10": {"on_each_member's_sign": {"agree": 23, "disagree": 1, "too_close_to_tell": 1}, "on_each_pair's_order": {"agree": 226, "disagree": 1, "too_close_to_tell": 73}, "mean_difference": -0.0544, "mean_absolute_difference_as_percent_of_the_mean_size": 17.7, "mean_absolute_difference_in_changes_between_members_as_percent_of_their_mean_size": 28.7}, "optB88-vdW against r²SCAN+rVV10": {"on_each_member's_sign": {"agree": 24, "disagree": 1}, "on_each_pair's_order": {"agree": 219, "disagree": 4, "too_close_to_tell": 77}, "mean_difference": 0.028, "mean_absolute_difference_as_percent_of_the_mean_size": 22.5, "mean_absolute_difference_in_changes_between_members_as_percent_of_their_mean_size": 37.6}, "HSE06-D3(BJ) against r²SCAN+rVV10": {"on_each_member's_sign": {"agree": 24, "disagree": 0, "too_close_to_tell": 1}, "on_each_pair's_order": {"agree": 226, "disagree": 2, "too_close_to_tell": 72}, "mean_difference": -0.0488, "mean_absolute_difference_as_percent_of_the_mean_size": 16.2, "mean_absolute_difference_in_changes_between_members_as_percent_of_their_mean_size": 26.9}, "ωB97M-V against r²SCAN+rVV10": {"on_each_member's_sign": {"agree": 22, "disagree": 0}, "on_each_pair's_order": {"agree": 177, "disagree": 0, "too_close_to_tell": 54}, "mean_difference": -0.0673, "mean_absolute_difference_as_percent_of_the_mean_size": 19.5, "mean_absolute_difference_in_changes_between_members_as_percent_of_their_mean_size": 15.9}}}]}